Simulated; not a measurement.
{"formula": "La2CoFeO6", "space_group": "R-3", "property": "lattice thermal conductivity", "of": {"temperature_K": 600}, "method": {"name": "the phonons' Boltzmann equation with three-phonon, four-phonon and isotope scattering but none by spins, and wave-like tunnelling between branches, on forces from r²SCAN+U", "program": "The DFT code, phono3py 4.13 and FourPhonon 1.3, with our own scripts for the force constants", "known_error": "In our test of r²SCAN near 300 K on 7 crystals with such strongly damped phonons, it was typically a factor of 1.4 from the measured value, and mostly too low. None of those was a metal or a magnet, or held hydrogen."}, "notes": ["The crystal is taken as perfectly ordered, and any mixing of its elements on one kind of site, as in a solid solution, would usually lower the conductivity, and greatly if their masses differ widely.", "The conductivity is a mean over directions, for the perfect lattice as it is at 0 K, whether or not that survives to this temperature.", "The force constants were fitted to the forces in 142 randomly displaced supercells, with Born charges found by perturbation theory with PBEsol+U, on the crystal as relaxed in that, with a U of 3.32 eV on Co and 3.5 eV on Fe.", "The forces are those of the ferromagnetic state that was calculated, at 0 K. Heat that the spins carry is left out, and so is their scattering of phonons. That scattering would lower the lattice's part, above all where the spins are disordered. In our test at 300 K, MnF₂, MnO and MnTe, and NiO and Fe₂O₃ with a U, came out at 0.7 to 1.4 times their measured conductivities, but Cr₂O₃ at 3.4 times.", "The strongest bonds set the cubic forces' share, which says little of a loosely held atom.", "The carriers' medians are weighted by the heat that each mode carries, and that of the free path needn't be the product of the other two. These medians follow whichever modes still carry the heat, so more scattering can raise them.", "Branches are counted from the lowest at each wavevector.", "The phonons' mesh has 1,215 wavevectors, and a listed mode's share of the heat is that of all its equivalent wavevectors together. The modes nearest Γ also stand for the longer waves that the mesh misses, so their shares, and those of the lowest frequencies, depend on the mesh. The four-phonon rates are sampled at random, so the lifetime and share of a mode that is scattered mostly that way can be far off.", "Tunnelling between branches is in the conductivity, and is left out of the shares of the heat and of the medians.", "The heat capacity and the diffusivity too are the vibrations' alone.", "Wavevectors q are in the reciprocal axes of the conventional cell.", "The remaining notes are on the crystal's structure and ground state.", "In our tests on oxides, the gap in r²SCAN with a U missed measured ones by 0.5 eV on average, and was about as often too wide as too narrow.", "r²SCAN+U can choose the wrong magnetic order, or give one to a crystal that really has none."], "caution": "Some of these results are doubtful; see the notes after them.", "values": {"conductivity_W_per_m_K": 1.8, "conductivity_by_axis_W_per_m_K": {"a": 1.8, "b": 1.8, "c": 1.9}, "isotopically_pure_conductivity_W_per_m_K": 1.8, "conductivity_in_100_nm_grains_W_per_m_K": 1.7, "conductivity_by_axis_within_one_100_nm_grain_W_per_m_K": {"a": 1.7, "b": 1.7, "c": 1.8}, "frequency_below_which_heat_is_carried_in_100_nm_grains_cm-1": {"50%": 104, "90%": 376}, "percent_of_heat_by_the_lowest_three_branches_in_100_nm_grains": 48, "lattice_thermal_diffusivity_mm2_per_s": 0.54, "isochoric_heat_capacity_MJ_per_m3_K": 3.36, "heat_carriers": {"median_free_path_nm": 1.6, "median_speed_km_per_s": 2.5, "median_lifetime_ps": 0.8, "percent_of_heat_capacity_that_carries_half_the_heat": 3.2}, "frequency_below_which_heat_is_carried_cm-1": {"50%": 95, "90%": 369}, "percent_of_heat_by_frequency_cm-1": {"0 to 50": 20, "50 to 100": 31, "100 to 150": 9, "150 to 200": 7, "200 to 250": 9, "250 to 300": 8, "300 to 350": 5, "350 to 400": 4, "400 to 450": 1, "450 to 500": 4, "over 500": 2}, "percent_of_heat_by_branch": {"1": 13, "2": 28, "3": 10, "4": 3, "5": 2, "6": 3, "7 to 30": 40}, "modes_that_carry_the_most_heat": [{"branch": 2, "at": "q = (1/9, 0, 0)", "equivalent_wavevectors": 6, "frequency_cm-1": 29, "speed_km_per_s": 3.6, "lifetime_ps": 8.6, "percent_of_heat": 3.4}, {"branch": 2, "at": "q = (0, 1/9, 1/5)", "equivalent_wavevectors": 6, "frequency_cm-1": 34, "speed_km_per_s": 3.5, "lifetime_ps": 7.1, "percent_of_heat": 2.1}, {"branch": 3, "at": "q = (1/9, 0, 1/5)", "equivalent_wavevectors": 6, "frequency_cm-1": 59, "speed_km_per_s": 5.9, "lifetime_ps": 2.5, "percent_of_heat": 2.1}, {"branch": 3, "at": "q = (1/9, 0, 0)", "equivalent_wavevectors": 6, "frequency_cm-1": 48, "speed_km_per_s": 5.6, "lifetime_ps": 2.1, "percent_of_heat": 2.0}, {"branch": 2, "at": "q = (1/9, 0, 1/5)", "equivalent_wavevectors": 6, "frequency_cm-1": 33, "speed_km_per_s": 3.4, "lifetime_ps": 6.5, "percent_of_heat": 1.8}, {"branch": 3, "at": "q = (0, 0, 1/5)", "equivalent_wavevectors": 2, "frequency_cm-1": 33, "speed_km_per_s": 6.5, "lifetime_ps": 6.5, "percent_of_heat": 1.7}, {"branch": 2, "at": "q = (0, 1/9, 2/5)", "equivalent_wavevectors": 6, "frequency_cm-1": 47, "speed_km_per_s": 3.3, "lifetime_ps": 5.4, "percent_of_heat": 1.1}, {"branch": 2, "at": "q = (0, 0, 1/5)", "equivalent_wavevectors": 2, "frequency_cm-1": 19, "speed_km_per_s": 3.7, "lifetime_ps": 12, "percent_of_heat": 1.1}], "heat_capacity_weighted_anharmonic_linewidth_percent_of_frequency": 6.7, "cubic_forces_at_classical_thermal_displacements_percent_of_harmonic": 20, "four_phonon_percent_of_heat_carrying_phonons_scattering": 26, "tunnelling_percent_of_conductivity": 35}, "structure": {"cell": {"a": 5.506, "c": 13.234}, "sites": [["La", "6c", 0, 0, 0.2491], ["Co", "3a", 0, 0, 0], ["Fe", "3b", 0, 0, 0.5], ["O", "18f", 0.0061, 0.4447, 0.7491]], "relaxed_in": "r²SCAN+U (U = 2.3 eV on Co and 2.5 eV on Fe)", "starting_structure": "a calculated one from the Open Quantum Materials Database"}, "ground_state": {"method": "r²SCAN+U", "program": "dft", "energy_above_hull_meV_per_atom": 0, "magnetic_order": "ferromagnetic"}, "notes_on_the_results": {"notes": ["The conductivity would be 30% higher without four-phonon scattering, and 1% lower in the relaxation-time approximation.", "Our own correction for the longest sound waves, which phono3py's mesh samples poorly, gives 5% of the conductivity.", "The grains' walls are taken to scatter every phonon. The conductivity in grains includes 0.63 W/(m K) of tunnelling, which was calculated again with the walls' scattering added to the modes' widths. The values by axis within one grain include tunnelling.", "Tunnelling isn't calculated again for the mean values without four-phonon scattering and with one isotope of each element, but is held at 0.63 W/(m K).", "By the fitted force constants, the lowest optical mode at Γ is 55 cm⁻¹, with 84% of its kinetic energy on O and 16% on La; and the lowest mode of the waves that double the cell, at q = (0, 1/2, 1), is 66 cm⁻¹, with 73% of its kinetic energy on La and 27% on O. A mode can be low because its atoms are heavy, so these shares needn't show which atom is held most loosely.", "At 600 K its phonons are strongly damped. Heat then also shifts their frequencies, which is left out, and can change the value by a third or more.", "A separate calculation of its harmonic spectrum, by frozen waves, found no imaginary mode at its own wavevectors."]}, "run_times": {"this_property": ["Drawing of randomly displaced supercells: 1 s on 4 vCPUs (Intel Xeon).", "r²SCAN+U single point, 110 runs (spin-polarised): from 15 s (40 atoms, 9 k-points) to 56 s (50 atoms, 16 k-points) on 16 vCPUs (AMD EPYC), summing to 51 min.", "r²SCAN+U single point, 36 runs (30 atoms, spin-polarised): from 38 s (9 k-points) to 64 s (12 k-points) on 4 vCPUs (AMD EPYC), summing to 31 min.", "PBEsol+U single point (10 atoms, 80 k-points, spin-polarised): 11 s on 4 vCPUs (AMD EPYC).", "PBEsol+U relaxation, 2 runs (10 atoms, spin-polarised): 12 s (80 k-points, 7 steps) and 17 s (7×7×7 k-mesh, 2 steps) on 16 vCPUs (AMD EPYC).", "PBEsol+U single point with band energies, 2 runs (10 atoms, 7×7×7 k-mesh, spin-polarised): 17 s (bands at 87 k-points) and 23 s (bands at 264 k-points) on 16 vCPUs (AMD EPYC).", "PBEsol+U DFPT permittivity and Born charges with their ground state (10 atoms, 5×5×5 k-mesh, further k-points of its own for the field's response, spin-polarised): 51 s on 16 vCPUs (AMD EPYC).", "phono3py and FourPhonon, phonon Boltzmann transport with three-phonon scattering and randomly sampled four-phonon processes, after a fit of force constants to given forces (10 atoms, 1,215 three-phonon q-points): 6.2 min on 16 vCPUs (AMD EPYC).", "Together these used 18 vCPU-hours."]}}